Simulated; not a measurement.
{"series": "CoH(PF3)3* → Co(PF3)3* + H*, on the clean faces of conductors", "what_changes": "the face", "about": "These values are gathered from the members' own records, and the series may have further members that aren't given here. A pair of members is compared in the methods that have both. The methods disagree on it if two put it in opposite orders, each by more than any stated margin, and it's otherwise too close to tell if one is within that margin. Signs are counted likewise. A percentage is null where the mean size is within the margin. Agreement between methods doesn't show that they're right.", "quantities": [{"quantity": "the reaction's energy, in eV", "methods_and_checks": ["Plane-wave PAW DFT. rev-vdW-DF2 made the structures and vibrations, from starts that learned potentials proposed, and r²SCAN+rVV10, optB88-vdW and RPBE are single points on those structures. optB88-vdW is close kin to rev-vdW-DF2, so their agreement shows little, and RPBE has no dispersion, so it binds large fragments too weakly. A star marks what is adsorbed. Each fragment is alone in its cell on a clean face, where a film that grows is crowded and rough. Energies are electronic, with no zero-point energy unless they say so. Against 9 binding energies of H, O and small molecules on Ru, Rh and Ir, derived from measurements, the mean absolute error was 0.33 eV (29% of the mean size) in rev-vdW-DF2, 0.49 (43%) in r²SCAN+rVV10, 0.33 (29%) in optB88-vdW and 0.29 (25%) in RPBE. In rev-vdW-DF2, all of them were too strong. RPBE's error is mostly that of NH₃ and two alkanes, which it binds too weakly or not at all. In rev-vdW-DF2, 7 differences between them of over 0.2 eV (0.61 on average) were 25% off, and 100% had the right sign. So rev-vdW-DF2 missed our pass mark (0.2 eV and 25%, with differences under 50% off and 85% right in sign). Trends between faces are barely tested. No measured case had a halogen, a precursor or a large ligand, or was on Mo or a compound. In all 26 whole reactions that were checked against tabulated enthalpies (of metal halides, carbonyls and RuO₄), all four methods put the way from the gaseous precursor to the film too far uphill, by a mean 1.6 to 1.9 eV a molecule (47% to 57% of the mean size). Their spread doesn't show this error, and how it's shared among the steps is unknown."], "members": [{"member": "Co(0001)", "note": "Co(PF3)3* has a ligand that touches its Co only by another atom than the usual P, which is 3.38 Å away. Co(PF3)3* has a ligand that touches its Co only by another atom than the usual P, which is 3.38 Å away. Co(PF3)3* has a ligand that touches its Co only by another atom than the usual P, which is 2.81 Å away. Co(PF3)3* changes the cell's moment by -1.2 μB in rev-vdW-DF2, but by +2.4 in r²SCAN+rVV10, so their magnetic states may differ. Co(PF3)3* is 0.17 eV higher in rev-vdW-DF2 in the lowest pose found with no bond past the usual limit.", "rev-vdW-DF2": -0.24, "r²SCAN+rVV10": -0.56, "optB88-vdW": -0.18, "RPBE": 0.17}, {"member": "CoSi(100)", "note": "CoH(PF3)3* has a moment, but r²SCAN+rVV10 would make the whole slab a magnet. So that method ran without spin, and its energy includes rev-vdW-DF2's change with spin, of -0.00 eV.", "rev-vdW-DF2": 0.01, "r²SCAN+rVV10": -0.09, "optB88-vdW": 0.04, "RPBE": 0.17}, {"member": "CoSi₂(110)", "rev-vdW-DF2": -0.21, "r²SCAN+rVV10": -0.29, "optB88-vdW": -0.21, "RPBE": -0.25}, {"member": "CoSi₂(111)", "rev-vdW-DF2": -0.21, "r²SCAN+rVV10": -0.22, "optB88-vdW": -0.21, "RPBE": -0.19}], "agreement": {"margin": 0.05, "all methods but RPBE": {"on_each_member's_sign": {"agree": 3, "disagree": 0, "too_close_to_tell": 1}, "on_each_pair's_order": {"agree": 3, "disagree": 0, "too_close_to_tell": 3}}, "all methods": {"on_each_member's_sign": {"agree": 2, "disagree": 2}, "on_each_pair's_order": {"agree": 2, "disagree": 2, "too_close_to_tell": 2}}, "r²SCAN+rVV10 against rev-vdW-DF2": {"on_each_member's_sign": {"agree": 3, "disagree": 0, "too_close_to_tell": 1}, "on_each_pair's_order": {"agree": 3, "disagree": 0, "too_close_to_tell": 3}, "mean_difference": -0.128, "mean_absolute_difference_as_percent_of_the_mean_size": 76.1, "mean_absolute_difference_in_changes_between_members_as_percent_of_their_mean_size": 126.7}, "optB88-vdW against rev-vdW-DF2": {"on_each_member's_sign": {"agree": 3, "disagree": 0, "too_close_to_tell": 1}, "on_each_pair's_order": {"agree": 3, "disagree": 0, "too_close_to_tell": 3}, "mean_difference": 0.0225, "mean_absolute_difference_as_percent_of_the_mean_size": 13.4, "mean_absolute_difference_in_changes_between_members_as_percent_of_their_mean_size": 28.0}, "RPBE against rev-vdW-DF2": {"on_each_member's_sign": {"agree": 2, "disagree": 1, "too_close_to_tell": 1}, "on_each_pair's_order": {"agree": 2, "disagree": 0, "too_close_to_tell": 4}, "mean_difference": 0.138, "mean_absolute_difference_as_percent_of_the_mean_size": 94.0, "mean_absolute_difference_in_changes_between_members_as_percent_of_their_mean_size": 198.7}}}, {"quantity": "the barrier, as the rise from the reactants to the highest of them, the top and the products, in eV", "methods_and_checks": ["Plane-wave PAW DFT. rev-vdW-DF2 made the structures and vibrations, from starts that learned potentials proposed, and r²SCAN+rVV10, optB88-vdW and RPBE are single points on those structures. optB88-vdW is close kin to rev-vdW-DF2, so their agreement shows little, and RPBE has no dispersion, so it binds large fragments too weakly. A star marks what is adsorbed. Each fragment is alone in its cell on a clean face, where a film that grows is crowded and rough. Energies are electronic, with no zero-point energy unless they say so. Against 15 barriers of small molecules on Ru, Rh, Ir and NiAl, derived from measurements (three are those of functionals that match molecular beams, one of them RPBE), the mean absolute error was 0.41 eV (46% of the mean size) in rev-vdW-DF2, 0.50 (55%) in r²SCAN+rVV10, 0.35 (39%) in optB88-vdW and 0.16 (18%) in RPBE. On average rev-vdW-DF2 put the 7 from the gas 0.56 eV (77%) too low, the 5 splittings on the surface 0.29 eV (31%) too low and the 3 recombinations 0.28 eV (22%) too high. In rev-vdW-DF2, 29 differences between them of over 0.2 eV (0.87 on average) were 58% off, and 86% had the right sign. So rev-vdW-DF2 missed our pass mark (0.2 eV and 25%, with differences under 50% off and 85% right in sign). RPBE met it. Trends between faces are barely tested. No measured case had a halogen, a precursor or a large ligand, or was on Mo or a silicide. In all 26 whole reactions that were checked against tabulated enthalpies (of metal halides, carbonyls and RuO₄), all four methods put the way from the gaseous precursor to the film too far uphill, by a mean 1.6 to 1.9 eV a molecule (47% to 57% of the mean size). Their spread doesn't show this error, and how it's shared among the steps is unknown."], "members": [{"member": "Co(0001)", "note": "Co(PF3)3* has a ligand that touches its Co only by another atom than the usual P, which is 3.38 Å away. Co(PF3)3* has a ligand that touches its Co only by another atom than the usual P, which is 3.38 Å away. Co(PF3)3* has a ligand that touches its Co only by another atom than the usual P, which is 2.81 Å away. Co(PF3)3* changes the cell's moment by -1.2 μB in rev-vdW-DF2, but by +2.4 in r²SCAN+rVV10, so their magnetic states may differ. Co(PF3)3* is 0.17 eV higher in rev-vdW-DF2 in the lowest pose found with no bond past the usual limit.", "rev-vdW-DF2": 0.22, "r²SCAN+rVV10": 0.17, "optB88-vdW": 0.22, "RPBE": 0.27}, {"member": "CoSi(100)", "note": "CoH(PF3)3* has a moment, but r²SCAN+rVV10 would make the whole slab a magnet. So that method ran without spin, and its energy includes rev-vdW-DF2's change with spin, of -0.00 eV.", "rev-vdW-DF2": 0.25, "r²SCAN+rVV10": 0.28, "optB88-vdW": 0.25, "RPBE": 0.31}, {"member": "CoSi₂(110)", "rev-vdW-DF2": 0.26, "r²SCAN+rVV10": 0.29, "optB88-vdW": 0.28, "RPBE": 0.29}, {"member": "CoSi₂(111)", "rev-vdW-DF2": 0.36, "r²SCAN+rVV10": 0.28, "optB88-vdW": 0.36, "RPBE": 0.34}], "agreement": {"margin": 0.05, "all methods but RPBE": {"on_each_member's_sign": {"agree": 4, "disagree": 0}, "on_each_pair's_order": {"agree": 1, "disagree": 0, "too_close_to_tell": 5}}, "all methods": {"on_each_member's_sign": {"agree": 4, "disagree": 0}, "on_each_pair's_order": {"agree": 1, "disagree": 0, "too_close_to_tell": 5}}, "r²SCAN+rVV10 against rev-vdW-DF2": {"on_each_member's_sign": {"agree": 4, "disagree": 0}, "on_each_pair's_order": {"agree": 1, "disagree": 0, "too_close_to_tell": 5}, "mean_difference": -0.0175, "mean_absolute_difference_as_percent_of_the_mean_size": 17.4, "mean_absolute_difference_in_changes_between_members_as_percent_of_their_mean_size": 95.3}, "optB88-vdW against rev-vdW-DF2": {"on_each_member's_sign": {"agree": 4, "disagree": 0}, "on_each_pair's_order": {"agree": 3, "disagree": 0, "too_close_to_tell": 3}, "mean_difference": 0.005, "mean_absolute_difference_as_percent_of_the_mean_size": 1.8, "mean_absolute_difference_in_changes_between_members_as_percent_of_their_mean_size": 14.0}, "RPBE against rev-vdW-DF2": {"on_each_member's_sign": {"agree": 4, "disagree": 0}, "on_each_pair's_order": {"agree": 1, "disagree": 0, "too_close_to_tell": 5}, "mean_difference": 0.03, "mean_absolute_difference_as_percent_of_the_mean_size": 14.7, "mean_absolute_difference_in_changes_between_members_as_percent_of_their_mean_size": 60.5}}}]}